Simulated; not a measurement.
{"series": "addition to dangling bonds, as the site's atoms change (reaction: GeH₂(g) → GeH₂*; crystal: Si; face: (001)-2×1; cover of the other sites: none; site: the two atoms of one dimer)", "what_changes": "the site's atoms", "about": "These values are gathered from the members' own records, and the series may have further members that aren't given here. A pair of members is compared in the methods that have both. The methods disagree on it if two put it in opposite orders, each by more than any stated margin, and it's otherwise too close to tell if one is within that margin. Signs are counted likewise. A percentage is null where the mean size is within the margin. Agreement between methods doesn't show that they're right.", "quantities": [{"quantity": "the largest rise on the whole way from the reactants to the products, any desorption included, in eV", "methods_and_checks": ["Plane-wave PAW DFT on slabs in the DFT code, with no zero-point terms. A learned potential proposed the structures, r²SCAN+rVV10 converged them, and any other method is a single point on those. This sort of step missed our check against measurements. Against the measured activation energy of acetylene's sticking on Si(001), with zero-point terms added and the lowest of our mechanisms, r²SCAN+rVV10 was 0.50 eV too low (311% of its size). On the same structures the error was 0.48 eV (302%) in HSE06-D3(BJ), 0.41 eV (255%) in rev-vdW-DF2, 0.01 eV (6%) in RPBE. An apparent activation energy of sticking is only a rough measure of the saddle's energy from the gas. RPBE has no dispersion term, so can put a state that dispersion binds, as it does a large adsorbed molecule, far too high. The methods' agreement is therefore also counted without it."], "members": [{"member": "at the two atoms of one dimer (bare Ge and bare Ge)", "note": "No saddle was found.", "r²SCAN+rVV10": 0.0}, {"member": "at the two atoms of one dimer (bare Si and bare Si)", "note": "No saddle was found.", "r²SCAN+rVV10": 0.0}]}, {"quantity": "the reaction energy, in eV", "methods_and_checks": ["Plane-wave PAW DFT on slabs in the DFT code, with no zero-point terms. A learned potential proposed the structures, r²SCAN+rVV10 converged them, and any other method is a single point on those. This sort of step missed our check against measurements. Against the measured activation energy of acetylene's sticking on Si(001), with zero-point terms added and the lowest of our mechanisms, r²SCAN+rVV10 was 0.50 eV too low (311% of its size). On the same structures the error was 0.48 eV (302%) in HSE06-D3(BJ), 0.41 eV (255%) in rev-vdW-DF2, 0.01 eV (6%) in RPBE. An apparent activation energy of sticking is only a rough measure of the saddle's energy from the gas. RPBE has no dispersion term, so can put a state that dispersion binds, as it does a large adsorbed molecule, far too high. The methods' agreement is therefore also counted without it."], "members": [{"member": "at the two atoms of one dimer (bare Ge and bare Ge)", "r²SCAN+rVV10": -2.65, "HSE06-D3(BJ)": -2.58, "rev-vdW-DF2": -2.15, "RPBE": -1.73}, {"member": "at the two atoms of one dimer (bare Si and bare Si)", "r²SCAN+rVV10": -3.11, "HSE06-D3(BJ)": -3.03, "rev-vdW-DF2": -2.65, "RPBE": -2.27}], "agreement": {"margin": 0.03, "all methods but RPBE": {"on_each_member's_sign": {"agree": 2, "disagree": 0}, "on_each_pair's_order": {"agree": 1, "disagree": 0}}, "all methods": {"on_each_member's_sign": {"agree": 2, "disagree": 0}, "on_each_pair's_order": {"agree": 1, "disagree": 0}}, "HSE06-D3(BJ) against r²SCAN+rVV10": {"on_each_member's_sign": {"agree": 2, "disagree": 0}, "on_each_pair's_order": {"agree": 1, "disagree": 0}, "mean_difference": 0.075, "mean_absolute_difference_as_percent_of_the_mean_size": 2.6, "mean_absolute_difference_in_changes_between_members_as_percent_of_their_mean_size": 2.2}, "rev-vdW-DF2 against r²SCAN+rVV10": {"on_each_member's_sign": {"agree": 2, "disagree": 0}, "on_each_pair's_order": {"agree": 1, "disagree": 0}, "mean_difference": 0.48, "mean_absolute_difference_as_percent_of_the_mean_size": 16.7, "mean_absolute_difference_in_changes_between_members_as_percent_of_their_mean_size": 8.7}, "RPBE against r²SCAN+rVV10": {"on_each_member's_sign": {"agree": 2, "disagree": 0}, "on_each_pair's_order": {"agree": 1, "disagree": 0}, "mean_difference": 0.88, "mean_absolute_difference_as_percent_of_the_mean_size": 30.6, "mean_absolute_difference_in_changes_between_members_as_percent_of_their_mean_size": 17.4}}}]}